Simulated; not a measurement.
{"formula": "KSb2(PO4)(SO4)2", "space_group": "P-1", "property": "Mössbauer parameters", "of": {"nucleus": "121Sb"}, "method": {"name": "r²SCAN", "program": "dft", "known_error": "In our tests its isomer shifts missed 16 measured ones by 0.5 mm/s on average, and its quadrupole couplings missed 83 measured ones of various elements, three of them Sb's, by 10% in the median."}, "notes": ["The parameters are for atoms at rest. Velocities are for the γ ray of 37.13 keV. The coupling is eQVzz, for the ground level's tabulated quadrupole moment Q of −543 mb (Stone, IAEA, INDC(NDS)-0833, 2021). A site's number counts its element's sites in the structure's order.", "The isomer shift is against InSb, from the density at the nucleus by a straight line that is fitted to the measured shifts of 16 sites. In our tests that line put InSb itself at +0.47 mm/s, and not at zero. How well it ranks similar crystals hasn't been tested.", "Spin–orbit coupling is left out, which can move the gradients at and beside Sb. In our tests it moved some heavy elements' by next to nothing, and Bi's in Bi₂Se₃ by over half.", "The remaining notes are on the crystal's structure and ground state.", "The gap in r²SCAN is typically 20 to 30% too narrow, by our tests."], "structure": {"cell": {"a": 5.175, "b": 7.951, "c": 12.629, "alpha": 82.52, "beta": 87.62, "gamma": 86.72}, "sites": [["K", "2i", 0.2266, 0.3402, 0.1492], ["Sb", "2i", 0.2799, 0.2332, 0.4622], ["Sb", "2i", 0.3121, 0.1968, 0.8324], ["P", "2i", 0.2336, 0.5347, 0.6429], ["S", "2i", 0.2027, 0.8882, 0.3399], ["S", "2i", 0.2395, 0.7791, 0.0188], ["O", "2i", -0.0018, 0.6904, 0.0577], ["O", "2i", 0.0137, 0.3478, 0.36], ["O", "2i", 0.0715, 0.1074, 0.6877], ["O", "2i", 0.2102, 0.4263, 0.7529], ["O", "2i", 0.2224, 0.8321, 0.4557], ["O", "2i", 0.243, 0.9445, 0.0569], ["O", "2i", 0.2493, 0.4357, 0.5476], ["O", "2i", 0.2708, 0.7799, 0.9042], ["O", "2i", 0.3135, 0.0559, 0.3112], ["O", "2i", 0.3543, 0.7611, 0.2803], ["O", "2i", 0.4643, 0.667, 0.072], ["O", "2i", 0.475, 0.6385, 0.6444]], "relaxed_in": "r²SCAN", "starting_structure": "a calculated one from the Materials Project"}, "values": {"sites": {"Sb1": {"isomer_shift_mm_per_s": -7.11, "quadrupole_coupling_mm_per_s": 13.4, "Vzz_1e21_V_per_m2": -30.6, "asymmetry": 0.14, "Vzz_axis": "at 47° to its shortest bond (to O)"}, "Sb2": {"isomer_shift_mm_per_s": -8.38, "quadrupole_coupling_mm_per_s": 11.3, "Vzz_1e21_V_per_m2": -25.8, "asymmetry": 0.14, "Vzz_axis": "at 29° to its shortest bond (to O)"}}, "mean_isomer_shift_mm_per_s": -7.74}, "ground_state": {"method": "r²SCAN", "program": "dft", "energy_above_hull_meV_per_atom": 0, "magnetic_order": "none"}, "notes_on_the_results": {"notes": ["By Löwdin's projections, Sb1's valence shell holds 1.78 s and 1.63 p electrons, of which the p orbital along the axis of Vzz holds 0.70 electrons, and the two across it 0.46 each on average; Sb2's valence shell holds 1.82 s and 1.58 p electrons, of which the p orbital along the axis of Vzz holds 0.65 electrons, and the two across it 0.47 each on average. These counts move charge from anions to cations, so they compare only between sites with like neighbours, and to about 0.03 electron. In our tests such counts followed large changes of a gradient, but not always those of about 10%. In a few test crystals an s electron was worth about −19 mm/s of shift, and a p electron +1."]}, "run_times": {"this_property": ["r²SCAN single point with electric field gradients (36 atoms, 84 k-points): 24 s on 16 vCPUs (AMD EPYC).", "r²SCAN single point (36 atoms, 84 k-points): 37 s on 16 vCPUs (AMD EPYC).", "Together these used 16 vCPU-minutes."]}}